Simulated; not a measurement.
{"formula": "Cu2InSeS2", "space_group": "Cc", "property": "orbital make-up of the electronic states", "method": {"name": "r²SCAN, with Löwdin's projections of the states", "program": "our DFT code", "known_error": "In our tests on 61 crystals, our DFT code and VASP agreed within 0.05 eV on a centre and 1 point on a share nine times in ten, but another choice of orbitals often changes a share by 10 to 60% of itself, and typically moves a centre by 0.1 eV, or by 0.3 for an early metal's d and 0.7 for a metal's p."}, "notes": ["Our DFT code projects the states on free atoms' orbitals, made orthogonal by Löwdin's method, and our own script averages over energy, so counts and shares are approximate.", "A shell's centre is the mean energy of the middle 80% of its filled states, over all its element's atoms, and its marks are the means around their 10% and 90% points. Its count includes its share of the bonds, so a formally empty shell has one too.", "Energies are from the Fermi level, and states are counted down to −12 eV, or −17 for In 5s, In 5p, Se 4p and S 3p. A shell may have gaps between its marks, so its centre is a mean and needn't be a level. Weight in a distant band can pull a mark far out, and the centre too.", "Densities of states are of both spins, and are converged to about 5%, except beside narrow peaks and in dips. Those at the Fermi level are averaged over about 0.1 eV, so beside a steep edge they take in its tail.", "The rest of the states lies in shells that aren't named, such as most elements' outer s, or in no orbital, as between the atoms. Most metals' empty p shells aren't projected on, so their neighbours' counts and shares take in part of that weight.", "These states are calculated without spin–orbit coupling, which would split In 5p and Se 4p."], "values": {"filled_shells": {"Cu 3d": {"electrons_per_atom": 9.6, "centre_eV": -2.16, "lower_mark_eV": -3.9, "upper_mark_eV": -0.8}, "In 5s": {"electrons_per_atom": 1.0, "centre_eV": -6.58, "lower_mark_eV": -13.6, "upper_mark_eV": -2.6}, "In 5p": {"electrons_per_atom": 1.6, "centre_eV": null, "lower_mark_eV": null, "upper_mark_eV": -1.4}, "Se 4p": {"electrons_per_atom": 4.6, "centre_eV": -3.21, "lower_mark_eV": -5.7, "upper_mark_eV": -0.7}, "S 3p": {"electrons_per_atom": 4.8, "centre_eV": -3.64, "lower_mark_eV": -5.6, "upper_mark_eV": -0.7}}, "states_at_the_fermi_level_per_eV_per_atom": 0.48, "mean_states_per_eV_per_atom_in_ranges_from_the_fermi_level": {"−1.5 to 0 eV": 0.93, "−0.3 to 0 eV": 0.59, "0 to 0.3 eV": 0.42, "0 to 1.5 eV": 0.11}, "shares_at_the_fermi_level_percent": {"Cu 3d": 43, "S 3p": 39, "Se 4p": 12, "In 5p": 2, "the rest": 4}, "states_at_the_fermi_level_per_eV_per_atom_of_its_element": {"Cu 3d": 0.63, "In 5s": 0.011, "In 5p": 0.044, "Se 4p": 0.35, "S 3p": 0.57}}, "structure": {"cell": {"a": 6.768, "b": 11.642, "c": 6.7, "beta": 109.25}, "sites": [["Cu", "4a", 0, 0.08, 0], ["Cu", "4a", 0.0382, 0.2371, 0.504], ["In", "4a", 0.0371, 0.4038, 0.0251], ["Se", "4a", 0.3832, 0.0958, 0.115], ["S", "4a", 0.3897, 0.2669, 0.6448], ["S", "4a", 0.4232, 0.417, 0.1442]], "relaxed_in": "r²SCAN", "starting_structure": "a calculated one from the Open Quantum Materials Database"}, "ground_state": {"method": "r²SCAN", "program": "our DFT code", "energy_above_hull_meV_per_atom": 5, "magnetic_order": "none"}, "notes_on_the_results": {"notes": ["Part of In 5p lies far down, among the s bands, which pull its lower mark down to −13.5 eV, and can pull its centre too, which comes out at −6.04 eV, so neither is given as a value.", "Within 1.5 eV of the Fermi level the density of states, per eV and atom and averaged over about 0.1 eV, is highest (1.23) at −1.40 eV. It stays above half of that from −2.38 to −0.18 eV, which reaches beyond those 1.5 eV. Unaveraged, it is under 0.002, as in a gap or a very light band, from about +0.63 to +1.48 eV."]}, "run_times": {"this_property": ["Our DFT code, r²SCAN single point with density of states (12 atoms, 294 k-points, 1,584-point k-mesh for the density of states): 1.9 min on 16 vCPUs (AMD EPYC)."]}}